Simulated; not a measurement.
{"formula": "Y3Pd3Ga2", "space_group": "Cmcm", "property": "plasma frequency and Fermi velocity", "method": {"name": "r²SCAN", "program": "The DFT code and BoltzTraP2 26.3.1", "known_error": "In our tests on 28 metals, its plasma frequencies missed the measured ones by 13% in the median and were mostly too high, most of all in the magnets Fe and FeSn, at 1.7 and 2.6 times the measured."}, "notes": ["BoltzTraP2 interpolated the bands from 836 irreducible k-points. The sums over the Fermi surface are at 300 K, without spin–orbit coupling. The plasma frequency is Drude's, unscreened. All electrons are taken to have one mean free path λ, which isn't calculated. Correlations that make electrons heavier are left out."], "values": {"plasma_frequency_eV": 3.17, "rms_fermi_velocity_1e5_m_per_s": 3.27, "resistivity_times_mean_free_path_1e-16_ohm_m2": 17.6, "lowest_plasma_frequency_eV": 2.42, "highest_plasma_frequency_eV": 3.51, "resistivity_times_mean_free_path_along_best_axis_1e-16_ohm_m2": 14.7, "resistivity_times_mean_free_path_along_worst_axis_1e-16_ohm_m2": 27.1}, "structure": {"cell": {"a": 4.374, "b": 10.459, "c": 14.379}, "sites": [["Y", "4c", 0, 0.1324, 0.25], ["Y", "8f", 0, 0.4183, 0.105], ["Pd", "4c", 0, 0.8458, 0.25], ["Pd", "8f", 0, 0.12, 0.0428], ["Ga", "8f", 0, 0.2866, 0.5984]], "relaxed_in": "r²SCAN", "starting_structure": "a calculated one from the Alexandria database"}, "ground_state": {"method": "r²SCAN", "program": "dft", "energy_above_hull_meV_per_atom": 57, "magnetic_order": "none"}, "notes_on_the_results": {"notes": ["The plasma frequency is 3.51 eV along a, 3.47 along c and 2.42 along b, with a root mean square of 3.17. On their own k-mesh, these sums have 0.74 states per eV and atom at the Fermi level.", "The resistivity times λ is 14.7 × 10⁻¹⁶ Ω m² along a, 15.2 along c and 27.1 along b, with a harmonic mean of 17.6."]}, "run_times": {"this_property": ["r²SCAN single point with band energies, 7 runs (16 atoms, 180 k-points): from 16 s (bands at 60 k-points) to 81 s (bands at 320 k-points) on 16 vCPUs, summing to 5.8 min.", "BoltzTraP2, band interpolation and Boltzmann transport, 4 runs (16 atoms, 11 bands): from 2 s (60 irreducible k-points) to 7 s (836 irreducible k-points) on 4 vCPUs (AMD EPYC), summing to 15 s.", "Together these used 94 vCPU-minutes."]}}